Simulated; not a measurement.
{"formula": "Ca2B2O5", "space_group": "P2_12_12_1", "property": "surface energy and band edges", "of": {"face": "(0 0 1)", "termination": "O, with Ca at 0.90 Å beneath it as cut"}, "method": {"name": "r²SCAN on a slab, with HSE06 for the band edges that are marked so", "program": "dft", "known_error": "In our tests on ten faces, ionisation energies were on average 0.4 eV off in HSE06 and 0.8 in r²SCAN, and up to 1.1 and 1.7 too low (MgO), and seven faces' affinities 0.3 and 0.4 eV off on average, and up to 0.9 and 1.2; the surface energy is untested."}, "notes": ["The band edges are the crystal's own, and leave out the face's states in the gap.", "The cut breaks 17.8 Ca–O (2.31 to 2.32 Å) bonds per nm², for the two new faces together.", "The slab is bare and stoichiometric. A learned potential (PET-OMat) chose its cut and starting positions, from which r²SCAN relaxed it, with its middle held. A reconstruction may have been missed.", "The remaining notes are on the crystal's structure and ground state.", "The gap in r²SCAN is typically 20 to 30% too narrow, by our tests."], "caution": "Some of these results are doubtful; see the notes after them.", "structure": {"cell": {"a": 3.545, "b": 6.342, "c": 19.217}, "sites": [["Ca", "4a", 0.2045, 0.1988, 0.2893], ["Ca", "4a", 0.2027, 0.058, 0.5619], ["B", "4a", 0.1439, 0.4984, 0.5825], ["B", "4a", 0.1845, 0.2841, 0.8437], ["O", "4a", 0.0019, 0.2019, 0.9039], ["O", "4a", 0.1879, 0.5154, 0.3523], ["O", "4a", 0.2007, 0.4422, 0.5153], ["O", "4a", 0.2072, 0.3596, 0.635], ["O", "4a", 0.2094, 0.1745, 0.7832]], "relaxed_in": "r²SCAN", "starting_structure": "a measured one from the Crystallography Open Database", "slab": {"atoms": 72, "thickness_A": 38.4, "surface_cell": {"a": 3.54, "b": 6.34, "gamma": 90.0}}}, "values": {"surface_energy_J_per_m2": 1.14, "ionisation_energy_eV": 6.29, "electron_affinity_eV": 0.89, "ionisation_energy_hse06_eV": 7.12, "electron_affinity_hse06_eV": 0.57, "gap_at_face_eV": 4.83, "filled_surface_states_above_valence_top_eV": 0.36, "empty_surface_states_below_conduction_bottom_eV": 0.21, "tensile_surface_stress_averaged_over_directions_N_per_m": 0.9, "outer_atoms_move_out_from_slab_middle_A": {"O": -0.41}}, "ground_state": {"method": "r²SCAN", "program": "dft", "energy_above_hull_meV_per_atom": 0, "magnetic_order": "none"}, "notes_on_the_results": {"notes": ["Relaxing moves O atoms by up to 1.5 Å, so the values are of a face that has rearranged, and may no longer end as it was cut.", "The lowest of the face's empty states lies only 1.10 eV under the vacuum level, and so may reach well outside the face."]}, "run_times": {"this_property": ["The learned potential PET-OMat, first guess at the structure, which DFT may not use (36 atoms): 15 s on 4 vCPUs (AMD EPYC).", "The learned potential PET-OMat, screening and relaxations of candidate slabs, 4 runs: from 2.6 min (at most 128 atoms, 1 face) to 18 min (at most 200 atoms, 6 faces) on 16 vCPUs, summing to 33 min.", "r²SCAN relaxation in a fixed cell, 8 runs (cell with vacuum): from 17 s (36 atoms, 15 k-points, 6 steps) to 1.7 min (216 atoms, 3 k-points, 4 steps) on 16 vCPUs (AMD EPYC), summing to 8.5 min.", "r²SCAN single point, 12 runs: from 16 s (36 atoms, 56 k-points) to 2.9 min (180 atoms, 8 k-points, cell with vacuum) on 16 vCPUs (AMD EPYC), summing to 13 min.", "r²SCAN single point, 3 runs (36 atoms): from 19 s (8 k-points, cell with vacuum) to 47 s (48 k-points) on 4 vCPUs (AMD EPYC), summing to 96 s.", "r²SCAN single point with band energies, 4 runs (cell with vacuum): from 76 s (72 atoms, 24 k-points, bands at 28 k-points) to 5.4 min (180 atoms, 8 k-points, bands at 10 k-points) on 16 vCPUs (AMD EPYC), summing to 17 min.", "r²SCAN single point with band energies, 2 runs (36 atoms, 18 k-points, bands at 1 k-point): 20 s each on 4 vCPUs (AMD EPYC).", "HSE06 single point with band energies (36 atoms, 18 k-points, bands at 1 k-point): 27 s on 16 vCPUs (AMD EPYC).", "HSE06 single point, 4 runs (cell with vacuum): from 37 s (36 atoms, 8 k-points) to 2.8 min (144 atoms, 2 k-points) on 16 vCPUs (AMD EPYC), summing to 7.0 min.", "Together these used 21 vCPU-hours.", "These runs were for 4 cuts of its faces together."]}}